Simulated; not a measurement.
{"formula": "Cs3P7", "space_group": "P4_1", "property": "orbital make-up of the electronic states", "method": {"name": "r²SCAN+rVV10, with Löwdin's projections of the states", "program": "our DFT code", "known_error": "In our tests on 61 crystals, our DFT code and VASP agreed within 0.05 eV on a centre and 1 point on a share nine times in ten, but another choice of orbitals often changes a share by 10 to 60% of itself, and typically moves a centre by 0.1 eV, or by 0.3 for an early metal's d and 0.7 for a metal's p."}, "notes": ["Our DFT code projects the states on free atoms' orbitals, made orthogonal by Löwdin's method, and our own script averages over energy, so counts and shares are approximate.", "A shell's centre is the mean energy of the middle 80% of its filled states, over all its element's atoms, and its marks are the means around their 10% and 90% points. Its count includes its share of the bonds, so a formally empty shell has one too.", "Energies are from the valence-band top, and states are counted down to −17 eV. A shell may have gaps between its marks, so its centre is a mean and needn't be a level. Weight in a distant band can pull a mark far out, and the centre too.", "The shares of the highest filled and the lowest empty state are means over any states that are degenerate with them. Those within 0.3 eV can differ, since a flatter band nearby can outweigh that state.", "The empty d shell of Cs isn't projected on, so the other atoms' shares take in part of that weight.", "These states are calculated without spin–orbit coupling, which would split Cs 5p.", "The remaining notes are on the crystal's structure and ground state.", "The gap in r²SCAN+rVV10 is typically 20 to 30% too narrow, by our tests."], "caution": "Some of these results are doubtful; see the notes after them.", "structure": {"cell": {"a": 9.015, "c": 16.658}, "sites": [["Cs", "4a", 0.0225, 0.1627, 0.006], ["Cs", "4a", 0.2579, 0.3832, 0.5], ["Cs", "4a", 0.2674, 0.5827, 0.9116], ["P", "4a", 0.0019, 0.3427, 0.7966], ["P", "4a", 0.0093, 0.7128, 0.1615], ["P", "4a", 0.0284, 0.3544, 0.1915], ["P", "4a", 0.0974, 0.4434, 0.3072], ["P", "4a", 0.1108, 0.5236, 0.1085], ["P", "4a", 0.2064, 0.3743, 0.7179], ["P", "4a", 0.2104, 0.6039, 0.6889]], "relaxed_in": "r²SCAN+rVV10", "starting_structure": "a calculated one from the Materials Project"}, "values": {"filled_shells": {"Cs 5p": {"electrons_per_atom": 6.0, "centre_eV": -8.45, "lower_mark_eV": -8.8, "upper_mark_eV": -8.0}, "P 3p": {"electrons_per_atom": 3.6, "centre_eV": -2.66, "lower_mark_eV": -8.8, "upper_mark_eV": -0.1}}, "shares_within_0.3_eV_of_the_valence_band_top_percent": {"P 3p": 93, "the rest": 7}, "shares_within_0.3_eV_of_the_conduction_band_bottom_percent": {"P 3p": 52, "the rest": 48}, "shares_of_the_highest_filled_state_percent": {"P 3p": 95, "the rest": 5}, "shares_of_the_lowest_empty_state_percent": {"P 3p": 43, "the rest": 57}}, "ground_state": {"method": "r²SCAN+rVV10", "program": "our DFT code", "energy_above_hull_meV_per_atom": 0, "magnetic_order": "none"}, "notes_on_the_results": {"notes": ["The highest energy at which Cs 5p holds most of the states is −8.14 eV, and the next band begins 0.75 eV above that.", "The rest of the states lies in shells that aren't named, such as most elements' outer s, or in no orbital, as between the atoms. At the conduction-band bottom it is so large that the named shells are a poor description. Most metals' empty p shells aren't projected on, so their neighbours' counts and shares take in part of that weight."]}, "run_times": {"this_property": ["Our DFT code, r²SCAN+rVV10 single point with density of states (40 atoms, 3×3×3 k-mesh, 144-point k-mesh for the density of states): 3.5 min on 16 vCPUs (AMD EPYC)."]}}